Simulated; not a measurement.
{"formula": "TaIrAu", "space_group": "Imm2", "property": "electric field gradients and quadrupole couplings", "method": {"name": "r²SCAN", "program": "dft", "known_error": "These runs use's own PAW data, which differ from the ground state's."}, "notes": ["The gradients are for atoms at rest. Vzz is the tensor's principal value of largest size. A coupling is the size of eQVzz/h, for the isotope's tabulated quadrupole moment Q (Stone, IAEA, INDC(NDS)-0833, 2021).", "Spin–orbit coupling is left out, which can move the gradients at and beside Ta, Ir and Au. In our tests it moved some heavy elements' by next to nothing, and Bi's in Bi₂Se₃ by over half."], "caution": "Some of these results are doubtful; see the notes after them.", "values": {"sites": {"Ta": {"Vzz_1e21_V_per_m2": 2.61, "asymmetry": 0.66, "isotope": "181Ta", "quadrupole_coupling_size_MHz": 200, "highest_NQR_line_MHz": 40.8}, "Ir": {"Vzz_1e21_V_per_m2": -11.7, "asymmetry": 0.63, "isotope": "191Ir", "quadrupole_coupling_size_MHz": 232, "highest_NQR_line_MHz": 123}, "Au": {"Vzz_1e21_V_per_m2": -10.1, "asymmetry": 0.01, "Vzz_axis": "along c (along its bonds to Ir and Ta)", "isotope": "197Au", "quadrupole_coupling_size_MHz": 134, "highest_NQR_line_MHz": 67.1}}}, "structure": {"cell": {"a": 2.951, "b": 3.821, "c": 8.625}, "sites": [["Ta", "2a", 0, 0, 0], ["Ir", "2a", 0, 0, 0.3494], ["Au", "2a", 0, 0, 0.6745]], "relaxed_in": "r²SCAN", "starting_structure": "a calculated one from the Alexandria database"}, "ground_state": {"method": "r²SCAN", "program": "dft", "energy_above_hull_meV_per_atom": 64, "magnetic_order": "none"}, "notes_on_the_results": {"notes": ["By Löwdin's projections in the DFT code, Au's d orbitals hold 9.51 electrons, and dxy + dx²−y² − (dxz + dyz)/2 − dz² is +0.04, with z along the axis of Vzz. These counts move charge from anions to cations, so they compare only between sites with like neighbours, and to about 0.03 electron. A positive imbalance makes Vzz more positive, but uneven p orbitals, which aren't counted, often outweigh it.", "The gradient at Au is less sure than the known error says. Those of linear gold(I) were 11 to 38% too small, and those of square-planar gold(III) up to 1.9 mm/s off, most of all where the measured one is near zero.", "The gradient at Ir is less sure than the known error says.", "At Ta and Ir, a coarser mesh of k-points may change the gradient by up to a quarter, or by 0.04 × 10²¹ V/m² where it is small."]}, "run_times": {"this_property": ["r²SCAN single point with electric field gradients (3 atoms, 24,000 k-points): 2.1 min on 16 vCPUs (Intel Xeon).", "r²SCAN single point with electric field gradients on a coarser k-mesh as a check (3 atoms, 8,232 k-points): 71 s on 4 vCPUs (Intel Xeon).", "r²SCAN single point (3 atoms, 4,608 k-points): 34 s on 4 vCPUs (AMD EPYC).", "Together these used 41 vCPU-minutes."]}}